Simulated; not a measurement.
{"material": "amorphous Zr₁O₁.₇₁N₀.₁₉ on monolayer WSe₂", "family": "amorphous insulators on monolayer channels", "design": {"channel": "WSe2", "host": "Zr", "guest": null, "share": 0.4, "nitrogen": 0.1}, "what": "one periodic stack of amorphous Zr₁O₁.₇₁N₀.₁₉ and monolayer WSe₂, with two interfaces", "formula": "W12Zr41H8N8O74Se24", "method": "A stack is periodic, with one perfect trigonal prismatic sheet of 12 formula units between the two faces of a film of the insulator. The film was melted and quenched alone by the learned potential PET-MAD, with every mass set to 25 u, and four hydrogens on each face, which extra anions balance (two H₂O in an oxide). Restraints kept it within 21 Å, the anions apart, and each hydrogen on an anion near its face. That potential, with D3's dispersion, laid the sheet on the film and set the stack's height. Then r²SCAN+rVV10 relaxed its atoms for up to about eight steps at Γ, and r²SCAN at one other k-point lined up the sheet and the film's middle by the potentials at their atoms. The insulator's edges are medians over 6 cells of the glass alone, which PET-MAD quenched and r²SCAN relaxed. They are from PBE0 with 1/ε∞ of exact exchange, in one snapshot of PET-MAD's zero-point and 300 K vibrations. The sheet is cut from the 2H crystal, as r²SCAN+rVV10 relaxes that. Its edges are the free sheet's in HSE06, each moved as spin–orbit coupling moves r²SCAN's. The code is our DFT code, but for the crystal, the spin–orbit shifts and the glass's ε∞, which are VASP's.", "check_against_measurements": {"summary": "This method failed its check, against 20 barriers for holes by photoemission on MoS₂ and WS₂ of one or more layers. A change of insulator was 1.31 eV off (root mean square), where 0.5 was allowed and predicting no change gives 1.28. The values were 1.0 eV off, and the worst, one each of TiO₂ and ZnO, 2.5 eV. Three changes of channel on silica were 0.95 eV off, against 0.57. Six conduction edges by internal photoemission were from 0.4 eV too low to 1.4 eV too high. These figures are from before hydrogen was tethered to the anions in the melt. The channel's gap, which the barrier for electrons subtracts, is unchecked, as are the density, the permittivity and the bonds.", "properties": {}}, "caveats": ["The barriers rest on the dipoles of the film's faces, which the potential and the assumed amount of hydrogen set, and the standard errors leave that out. The potential feels no long-range field, and nothing keeps a film unpolarised. So a stack's barriers are for the film's middle, between faces whose own can differ by 2 eV. An insulator that is grown on a sheet may meet it quite differently, and its screening of the sheet's gap isn't included.", "A stack has a gap if r²SCAN gives it over 0.3 eV at its one k-point. The others are averaged in, and the mean is unsound if they are the majority.", "By our own rule, a cell is partly crystallised if its cations' strongest Bragg peak is over half a perfect crystal's. Glassy ones have 0.15 to 0.4 of it, and some lie between.", "The hybrid's gaps of these glasses can miss those of real films by about 2 eV either way. Silica's is 9.9 eV against a measured 8.9 (Afanas'ev and Stesmans, 2000).", "The quick quench leaves defects in some films, such as molecules of water, or silicon with under four anions."], "this_stack": {"electron_barrier_ev": 0.974, "hole_barrier_ev": 2.001, "r2scan_gap_at_one_k_point_ev": 2.278}, "mean_of_all_stacks": {"electron_barrier_ev": 0.784, "hole_barrier_ev": 2.19, "percent_with_a_gap": 100.0}, "partly_crystallised": false, "strongest_bragg_peak_of_the_cations": 0.336, "closest_pair_across_without_hydrogen": {"atoms": "Se–O", "angstrom": 2.94}, "hydrogens_on_no_anion": 0, "oxygens_with_two_or_more_hydrogens": 0, "quench_ps": 13.8, "structure_from_learned_potential": {"lattice_angstrom": [[11.424, 0.0, 0.0], [-5.712, 9.894, 0.0], [0.0, 0.0, 25.978]], "sites_fractional": [["W", 0.1766, 0.6826, 0.0656], ["Se", 0.8435, 0.3498, 0.0015], ["Se", 0.843, 0.3488, 0.1294], ["W", 0.3435, 0.0154, 0.065], ["Se", 0.0101, 0.6823, 0.0015], ["Se", 0.0098, 0.6827, 0.1297], ["W", 0.1764, 0.183, 0.0649], ["Se", 0.8434, 0.8492, 0.0013], ["Se", 0.8436, 0.8499, 0.1293], ["W", 0.3439, 0.5177, 0.0649], ["Se", 0.0096, 0.1824, 0.0015], ["Se", 0.0102, 0.1828, 0.1293], ["W", 0.5104, 0.8495, 0.0655], ["Se", 0.1766, 0.5166, 0.0015], ["Se", 0.1769, 0.5158, 0.1294], ["W", 0.51, 0.3497, 0.0648], ["Se", 0.1764, 0.0155, 0.0013], ["Se", 0.1768, 0.0165, 0.1287], ["W", 0.6769, 0.6833, 0.0654], ["Se", 0.3434, 0.3499, 0.0008], ["Se", 0.3428, 0.3509, 0.1278], ["W", 0.8429, 0.0158, 0.0653], ["Se", 0.5111, 0.6837, 0.0011], ["Se", 0.5102, 0.683, 0.1297], ["W", 0.6773, 0.1822, 0.0649], ["Se", 0.3434, 0.8486, 0.0014], ["Se", 0.3437, 0.8499, 0.1295], ["W", 0.8435, 0.5162, 0.0655], ["Se", 0.5101, 0.1824, 0.001], ["Se", 0.5107, 0.1828, 0.1282], ["W", 0.0093, 0.8486, 0.0653], ["Se", 0.6771, 0.5165, 0.0012], ["Se", 0.6756, 0.5154, 0.1292], ["W", 0.0098, 0.3494, 0.0654], ["Se", 0.6767, 0.0154, 0.001], ["Se", 0.6768, 0.0165, 0.1295], ["Zr", 0.5943, 0.7504, 0.5488], ["Zr", 0.2459, 0.5244, 0.4828], ["O", 0.4978, 0.6564, 0.4778], ["Zr", 0.9244, 0.8345, 0.5796], ["O", 0.0028, 0.9824, 0.634], ["N", 0.3034, 0.4369, 0.5377], ["O", 0.0788, 0.428, 0.4281], ["Zr", 0.3685, 0.3045, 0.7692], ["O", 0.3271, 0.8799, 0.6918], ["Zr", 0.8585, 0.3336, 0.5671], ["O", 0.1816, 0.6847, 0.6092], ["Zr", 0.2136, 0.0998, 0.6573], ["O", 0.4154, 0.1524, 0.3901], ["Zr", 0.8682, 0.3091, 0.4409], ["O", 0.5954, 0.767, 0.7876], ["Zr", 0.5433, 0.0456, 0.5459], ["O", 0.4733, 0.0294, 0.4728], ["O", 0.9395, 0.6848, 0.3621], ["N", 0.2412, 0.2614, 0.6963], ["N", 0.0102, 0.3486, 0.7579], ["O", 0.1842, 0.4167, 0.6376], ["O", 0.6307, 0.3428, 0.3183], ["O", 0.0502, 0.1682, 0.5012], ["Zr", 0.2511, 0.9727, 0.358], ["Zr", 0.5061, 0.2358, 0.4563], ["N", 0.1863, 0.2665, 0.8022], ["O", 0.6826, 0.6338, 0.3496], ["O", 0.0972, 0.0055, 0.724], ["O", 0.2544, 0.6008, 0.8099], ["O", 0.7029, 0.0763, 0.3202], ["O", 0.0143, 0.2129, 0.3471], ["Zr", 0.0563, 0.1727, 0.7415], ["N", 0.7898, 0.9133, 0.5696], ["O", 0.4018, 0.1507, 0.7679], ["O", 0.2981, 0.6738, 0.4148], ["Zr", 0.197, 0.3844, 0.3595], ["O", 0.2238, 0.1892, 0.5828], ["O", 0.376, 0.2316, 0.2201], ["Zr", 0.0885, 0.6109, 0.3887], ["Zr", 0.1472, 0.0593, 0.4942], ["O", 0.6958, 0.1281, 0.7606], ["O", 0.8297, 0.1086, 0.4279], ["O", 0.6736, 0.257, 0.412], ["O", 0.1806, 0.5404, 0.3311], ["Zr", 0.8314, 0.2774, 0.7133], ["Zr", 0.9061, 0.8559, 0.7088], ["O", 0.9096, 0.1765, 0.5815], ["Zr", 0.4358, 0.2947, 0.2909], ["O", 0.2858, 0.2917, 0.3258], ["Zr", 0.8524, 0.0424, 0.3589], ["O", 0.4059, 0.1259, 0.6595], ["O", 0.9651, 0.6733, 0.5546], ["O", 0.5176, 0.4959, 0.2525], ["O", 0.5561, 0.7886, 0.3874], ["O", 0.5507, 0.4182, 0.4071], ["O", 0.7195, 0.6686, 0.5587], ["Zr", 0.3729, 0.7328, 0.3369], ["O", 0.5699, 0.9043, 0.5892], ["O", 0.6258, 0.9136, 0.496], ["O", 0.846, 0.4213, 0.4959], ["O", 0.3317, 0.2152, 0.4826], ["O", 0.5031, 0.1992, 0.554], ["O", 0.9209, 0.4165, 0.65], ["O", 0.8991, 0.8989, 0.384], ["O", 0.9295, 0.8975, 0.4938], ["O", 0.0985, 0.6505, 0.7235], ["Zr", 0.5811, 0.2846, 0.6291], ["Zr", 0.175, 0.7693, 0.5387], ["O", 0.4597, 0.9074, 0.7743], ["N", 0.155, 0.9673, 0.4271], ["O", 0.747, 0.4251, 0.5871], ["Zr", 0.137, 0.4096, 0.8236], ["O", 0.1339, 0.9258, 0.5495], ["Zr", 0.0216, 0.6204, 0.656], ["Zr", 0.4862, 0.0663, 0.7274], ["Zr", 0.6767, 0.9391, 0.7489], ["O", 0.8851, 0.1513, 0.6856], ["Zr", 0.9128, 0.8151, 0.3144], ["Zr", 0.4684, 0.8462, 0.445], ["N", 0.0226, 0.3616, 0.8891], ["O", 0.1027, 0.9474, 0.3079], ["O", 0.0817, 0.703, 0.4566], ["O", 0.209, 0.7783, 0.3427], ["Zr", 0.7366, 0.4908, 0.3758], ["Zr", 0.3728, 0.4913, 0.6583], ["O", 0.651, 0.2792, 0.6996], ["O", 0.4626, 0.6579, 0.6087], ["O", 0.059, 0.4226, 0.5357], ["O", 0.7621, 0.1804, 0.5105], ["Zr", 0.5662, 0.1408, 0.3469], ["Zr", 0.4054, 0.3405, 0.5478], ["Zr", 0.9635, 0.7989, 0.4344], ["O", 0.4244, 0.571, 0.3373], ["O", 0.3582, 0.9137, 0.5761], ["Zr", 0.5151, 0.5805, 0.4081], ["O", 0.8791, 0.9956, 0.7634], ["O", 0.4979, 0.7839, 0.2765], ["Zr", 0.6171, 0.6112, 0.7751], ["O", 0.8073, 0.6924, 0.753], ["Zr", 0.1228, 0.3041, 0.5751], ["O", 0.4473, 0.9379, 0.3732], ["O", 0.4829, 0.3993, 0.6212], ["O", 0.7878, 0.6087, 0.447], ["O", 0.5837, 0.9617, 0.6815], ["O", 0.7809, 0.8871, 0.2994], ["O", 0.3147, 0.4411, 0.4244], ["N", 0.5188, 0.4459, 0.8209], ["O", 0.9286, 0.7328, 0.6517], ["Zr", 0.8456, 0.0491, 0.5092], ["Zr", 0.6038, 0.6913, 0.2892], ["Zr", 0.7698, 0.5421, 0.5218], ["O", 0.7416, 0.8651, 0.6828], ["O", 0.5747, 0.4158, 0.503], ["O", 0.8935, 0.4474, 0.3829], ["Zr", 0.3981, 0.8074, 0.6357], ["O", 0.686, 0.1692, 0.6083], ["Zr", 0.2966, 0.7317, 0.7516], ["O", 0.3585, 0.6569, 0.6959], ["O", 0.788, 0.6991, 0.2506], ["O", 0.3152, 0.7239, 0.5079], ["O", 0.4099, 0.0972, 0.299], ["Zr", 0.7575, 0.0147, 0.63], ["O", 0.476, 0.4901, 0.7242], ["H", 0.3386, 0.1356, 0.2166], ["H", 0.7757, 0.6175, 0.2349], ["H", 0.5292, 0.4884, 0.2159], ["H", 0.658, 0.9994, 0.2969], ["H", 0.5327, 0.4179, 0.8564], ["H", 0.0015, 0.4246, 0.9093], ["H", 0.9762, 0.2699, 0.9064], ["H", 0.0735, 0.4223, 0.7322]]}, "structure_after_r2scan": {"lattice_angstrom": [[11.424, 0.0, 0.0], [-5.712, 9.894, 0.0], [0.0, 0.0, 25.978]], "sites_fractional": [["W", 0.1928, 0.7058, 0.0647], ["Se", 0.8594, 0.3728, 0.0007], ["Se", 0.8595, 0.3719, 0.1289], ["W", 0.3596, 0.0389, 0.0644], ["Se", 0.0259, 0.7054, 0.0003], ["Se", 0.0262, 0.7059, 0.1291], ["W", 0.193, 0.206, 0.0646], ["Se", 0.8591, 0.8724, 0.0002], ["Se", 0.8595, 0.8725, 0.1291], ["W", 0.3595, 0.5398, 0.064], ["Se", 0.0261, 0.2052, 0.0006], ["Se", 0.0265, 0.2058, 0.1291], ["W", 0.5262, 0.8725, 0.0647], ["Se", 0.1924, 0.5394, 0.0001], ["Se", 0.1933, 0.5392, 0.1288], ["W", 0.5254, 0.3719, 0.0643], ["Se", 0.1926, 0.0389, 0.0002], ["Se", 0.1918, 0.0382, 0.1283], ["W", 0.6929, 0.7062, 0.0646], ["Se", 0.3591, 0.3724, 0.9998], ["Se", 0.3593, 0.3741, 0.1281], ["W", 0.8594, 0.0388, 0.0648], ["Se", 0.5268, 0.7066, 0.0001], ["Se", 0.5259, 0.7055, 0.129], ["W", 0.6928, 0.2054, 0.0643], ["Se", 0.3595, 0.8721, 0.0003], ["Se", 0.3595, 0.8726, 0.129], ["W", 0.8596, 0.5391, 0.0648], ["Se", 0.526, 0.2054, 1.0], ["Se", 0.5272, 0.2058, 0.1283], ["W", 0.0254, 0.8718, 0.0644], ["Se", 0.6929, 0.5393, 0.0004], ["Se", 0.6919, 0.5383, 0.1286], ["W", 0.0265, 0.3725, 0.0646], ["Se", 0.693, 0.0388, 0.0002], ["Se", 0.6928, 0.0392, 0.129], ["Zr", 0.588, 0.7425, 0.5489], ["Zr", 0.2421, 0.5184, 0.4828], ["O", 0.4922, 0.6487, 0.4776], ["Zr", 0.9201, 0.828, 0.5806], ["O", 0.0004, 0.9777, 0.6345], ["N", 0.2984, 0.4287, 0.5375], ["O", 0.0738, 0.4226, 0.4287], ["Zr", 0.3663, 0.299, 0.7702], ["O", 0.3228, 0.8736, 0.6921], ["Zr", 0.8543, 0.3266, 0.5674], ["O", 0.1773, 0.6793, 0.6097], ["Zr", 0.2115, 0.0938, 0.6578], ["O", 0.4126, 0.1458, 0.3907], ["Zr", 0.8631, 0.3024, 0.4409], ["O", 0.5945, 0.7613, 0.788], ["Zr", 0.5393, 0.0391, 0.5464], ["O", 0.4725, 0.0251, 0.4728], ["O", 0.9352, 0.6788, 0.3623], ["N", 0.2411, 0.2567, 0.6975], ["N", 0.0059, 0.3446, 0.7596], ["O", 0.1787, 0.406, 0.6385], ["O", 0.6258, 0.3369, 0.3182], ["O", 0.0462, 0.1618, 0.5016], ["Zr", 0.2496, 0.967, 0.3588], ["Zr", 0.5028, 0.2283, 0.4573], ["N", 0.1822, 0.2614, 0.8023], ["O", 0.6791, 0.6291, 0.3503], ["O", 0.0962, 0.0008, 0.7242], ["O", 0.2478, 0.5929, 0.8093], ["O", 0.6955, 0.0679, 0.3207], ["O", 0.0084, 0.207, 0.3475], ["Zr", 0.0542, 0.1693, 0.7412], ["N", 0.7848, 0.9063, 0.57], ["O", 0.3993, 0.1451, 0.7686], ["O", 0.2944, 0.6693, 0.4147], ["Zr", 0.1914, 0.3777, 0.3591], ["O", 0.221, 0.1836, 0.583], ["O", 0.3676, 0.2255, 0.2191], ["Zr", 0.084, 0.6054, 0.389], ["Zr", 0.1434, 0.0538, 0.495], ["O", 0.6916, 0.1216, 0.7601], ["O", 0.8257, 0.1016, 0.4282], ["O", 0.6698, 0.2512, 0.4116], ["O", 0.1763, 0.5346, 0.3313], ["Zr", 0.8292, 0.273, 0.714], ["Zr", 0.9037, 0.8527, 0.7099], ["O", 0.9053, 0.1693, 0.5818], ["Zr", 0.431, 0.29, 0.2897], ["O", 0.2829, 0.2877, 0.3257], ["Zr", 0.8466, 0.0352, 0.3589], ["O", 0.403, 0.1186, 0.6592], ["O", 0.9607, 0.6655, 0.556], ["O", 0.5148, 0.4913, 0.2527], ["O", 0.5535, 0.7843, 0.3877], ["O", 0.547, 0.4121, 0.4074], ["O", 0.7147, 0.6622, 0.5581], ["Zr", 0.3672, 0.727, 0.3368], ["O", 0.5649, 0.8968, 0.5894], ["O", 0.6211, 0.906, 0.4963], ["O", 0.8414, 0.4141, 0.4961], ["O", 0.3283, 0.2086, 0.4829], ["O", 0.4989, 0.1925, 0.5537], ["O", 0.9156, 0.4077, 0.6495], ["O", 0.8975, 0.8945, 0.3839], ["O", 0.9255, 0.8924, 0.4936], ["O", 0.0933, 0.6411, 0.7223], ["Zr", 0.5774, 0.2786, 0.6298], ["Zr", 0.1705, 0.7628, 0.539], ["O", 0.4564, 0.9002, 0.7741], ["N", 0.1519, 0.9588, 0.4281], ["O", 0.7423, 0.4183, 0.5873], ["Zr", 0.1316, 0.4021, 0.8253], ["O", 0.1281, 0.919, 0.5503], ["Zr", 0.0141, 0.6125, 0.6551], ["Zr", 0.4831, 0.0597, 0.7277], ["Zr", 0.6722, 0.9323, 0.749], ["O", 0.8808, 0.145, 0.6864], ["Zr", 0.9112, 0.8101, 0.314], ["Zr", 0.465, 0.8409, 0.4446], ["N", 0.0069, 0.3486, 0.888], ["O", 0.1006, 0.9426, 0.3092], ["O", 0.0753, 0.6948, 0.457], ["O", 0.2029, 0.7711, 0.3424], ["Zr", 0.7325, 0.4854, 0.3759], ["Zr", 0.3686, 0.4848, 0.6593], ["O", 0.6476, 0.2739, 0.6998], ["O", 0.457, 0.6503, 0.609], ["O", 0.0546, 0.4167, 0.5365], ["O", 0.7583, 0.1737, 0.5103], ["Zr", 0.5628, 0.1372, 0.3464], ["Zr", 0.4027, 0.335, 0.5482], ["Zr", 0.9578, 0.7926, 0.4343], ["O", 0.4217, 0.5672, 0.3374], ["O", 0.3537, 0.9079, 0.5758], ["Zr", 0.5104, 0.5733, 0.4082], ["O", 0.8769, 0.99, 0.7632], ["O", 0.4963, 0.7813, 0.2775], ["Zr", 0.6166, 0.6053, 0.7754], ["O", 0.8073, 0.6883, 0.7536], ["Zr", 0.1181, 0.2974, 0.5753], ["O", 0.4406, 0.9311, 0.3731], ["O", 0.4795, 0.3939, 0.6217], ["O", 0.7843, 0.6024, 0.4473], ["O", 0.5786, 0.9552, 0.6814], ["O", 0.7775, 0.8813, 0.3001], ["O", 0.309, 0.4353, 0.4239], ["N", 0.5187, 0.4413, 0.8214], ["O", 0.923, 0.7274, 0.6522], ["Zr", 0.8412, 0.0419, 0.5093], ["Zr", 0.6004, 0.6867, 0.2898], ["Zr", 0.7661, 0.536, 0.5223], ["O", 0.7379, 0.86, 0.6833], ["O", 0.5714, 0.4085, 0.5032], ["O", 0.8891, 0.4417, 0.3827], ["Zr", 0.393, 0.8003, 0.6359], ["O", 0.6805, 0.1616, 0.6083], ["Zr", 0.2909, 0.7248, 0.7516], ["O", 0.3546, 0.6501, 0.6964], ["O", 0.7845, 0.6944, 0.2513], ["O", 0.3107, 0.7166, 0.5085], ["O", 0.4059, 0.094, 0.299], ["Zr", 0.7529, 0.0084, 0.6307], ["O", 0.4739, 0.4851, 0.7247], ["H", 0.3351, 0.1302, 0.2152], ["H", 0.7724, 0.6138, 0.2345], ["H", 0.5255, 0.4837, 0.2162], ["H", 0.6484, 0.9879, 0.2987], ["H", 0.5313, 0.4043, 0.8553], ["H", 0.9774, 0.4077, 0.9064], ["H", 0.9507, 0.2534, 0.9019], ["H", 0.0673, 0.4266, 0.7365]]}, "definitions": "The barrier for holes is the channel's valence edge less the insulator's, and that for electrons is the insulator's conduction edge less the channel's. By our own rule, the glass's valence edge passes over one filled level for every 20 anions, which in oxides usually puts it 0.2 to 0.7 eV under the highest, and with nitrogen can put it further. Its conduction edge passes over up to as many empty levels that are spread over fewer than ten atoms.", "run_times": ["r²SCAN and HSE06 on the channel in our DFT code, 2 runs (3 to 12 atoms): 24 to 45 s each on 16 vCPUs (AMD EPYC, Intel Xeon).", "melt, quench and vibrations of the glass with PET-MAD, 6 runs (99 atoms): 1,173 to 2,043 s each on 4 vCPUs (AMD EPYC, Intel Xeon).", "r²SCAN relaxation of the glass in our DFT code, 6 runs (99 atoms): 108 to 392 s each on 16 vCPUs (AMD EPYC).", "levels of the glass in our DFT code, once with HSE06 and twice with dielectric-dependent PBE0, 6 runs (99 atoms): 217 to 528 s each on 16 vCPUs (AMD EPYC, Intel Xeon).", "melt and quench of the film with PET-MAD, 16 runs (131 atoms): 1,052 to 2,752 s each on 4 vCPUs (AMD EPYC, Intel Xeon).", "relaxation of the sheet on the film with PET-MAD and D3, 16 runs (167 atoms): 321 to 885 s each on 4 vCPUs (AMD EPYC, Intel Xeon).", "r²SCAN+rVV10 relaxation of the stack in our DFT code, 16 runs (167 atoms): 103 to 234 s each on 16 vCPUs (AMD EPYC, Intel Xeon)."]}